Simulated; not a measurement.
{"formula": "PtBr4", "space_group": "P2/c", "property": "effective masses", "method": {"name": "r²SCAN+rVV10 without spin–orbit coupling or phonons, as the bare bands' conductivity masses, averaged over each edge's carriers at 300 K", "program": "The DFT code and BoltzTraP2 26.3.1"}, "notes": ["A carrier's mass is the harmonic mean over directions.", "The distance to the next band is the least at one k-point, among the states within 0.1 eV of the edge.", "Coordinates of k are in the reciprocal axes of the conventional cell."], "caution": "Some of these results are doubtful; see the notes after them.", "values": {"electron_mass_mₑ": 2.4, "electron_masses_by_direction_mₑ": {"at 10° from [10−1]": 1.4, "at 11° from [101]": 3.3, "along b": 4.4}, "electron_density_of_states_mass_mₑ": 2.8, "effective_density_of_conduction_states_at_300_K_per_cm3": 1.2e+20, "conduction_bottom_at": "zone-boundary point k = (0.5, 0, 0)", "distance_to_the_next_conduction_band_eV": 0.12, "hole_mass_mₑ": 1.6, "hole_masses_by_direction_mₑ": {"at 15° from c": 1.0, "along b": 1.9, "at 15° from the normal to the bc plane": 2.6}, "hole_density_of_states_mass_mₑ": 1.6, "effective_density_of_valence_states_at_300_K_per_cm3": 5.1e+19, "valence_top_at": "zone-boundary point k = (0, 0.5, 0)", "distance_to_the_next_valence_band_eV": 0.16}, "structure": {"cell": {"a": 6.198, "b": 7.338, "c": 6.339, "beta": 107.53}, "sites": [["Pt", "2e", 0, 0.1232, 0.25], ["Br", "4g", 0.2342, 0.123, 0.9938], ["Br", "4g", 0.2508, 0.3563, 0.4715]], "relaxed_in": "r²SCAN+rVV10", "starting_structure": "a calculated one, made by putting other elements into a structure from the Materials Project or the Crystallography Open Database and relaxing it with the learned potential PET-OMat"}, "ground_state": {"method": "r²SCAN+rVV10", "program": "dft", "energy_above_hull_meV_per_atom": 7, "magnetic_order": "none"}, "notes_on_the_results": {"notes": ["The gap of these bands, 1.01 eV, is well under HSE06's with spin–orbit coupling, 1.80, so their edges may be other states than the real ones, or have other shapes.", "The remaining notes are on the crystal's structure and ground state.", "The crystal lies 7 meV per atom above another structure of this formula, one built by analogy with a form of PtI₄, in space group Pbca.", "In our tests on compounds of Rh, Ir, Pd, Pt or Au with oxygen or a halogen, so narrow a gap in r²SCAN+rVV10 was typically 45 to 65% narrower than HSE06's, which may itself be too wide."], "on_the_method": {"known_error": "These bands' gap is far from HSE06's, which our tests don't cover, and a light band's mass can then be off by a factor of two or more."}}, "run_times": {"this_property": ["r²SCAN+rVV10 single point with band energies, 5 runs (10 atoms, 36 k-points): from 5 s (bands at 63 k-points) to 25 s (bands at 320 k-points) on 16 vCPUs, summing to 85 s.", "BoltzTraP2, band interpolation and Boltzmann transport (10 atoms, 9 bands, 580 irreducible k-points): 8 s on 4 vCPUs (Intel Xeon).", "Together these used 23 vCPU-minutes."]}}